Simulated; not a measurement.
{"formula": "Cs4AgI2Cl", "space_group": "P2/m", "property": "refractive index and optical absorption", "method": {"name": "r²SCAN+rVV10 by independent particles, moved to HSE06's gap, without excitons, local fields, phonons or spin–orbit coupling", "program": "dft", "known_error": "In our tests on 54 crystals with direct gaps over 1.2 eV, it missed the refractive index measured below the gap by 3% on average, while Abbe numbers were about a quarter too high, and absorption near the edge was often only half the measured."}, "notes": ["If p, d or f levels of I form a band edge, spin–orbit coupling mixes them, which can shrink the spread between polarisations.", "The onsets share the error of HSE06's gap. In our tests on 80 compounds of Cu or Ag, HSE06 missed the measured gap by 0.35 eV on average, and was usually too narrow.", "Coordinates of k are in the reciprocal axes of the conventional cell.", "The remaining notes are on the crystal's structure and ground state.", "r²SCAN+rVV10 puts Cu's and Ag's filled d levels too high, so such a compound's gap is typically 1 to 2 eV too narrow, and can close."], "values": {"refractive_index_at_long_wavelengths": 1.83, "electronic_permittivity": 3.34, "refractive_index_at_589_nm": 1.98, "refractive_index_at_589_nm_by_polarisation": {"at 13° from a": 1.95, "at 32° from c": 1.96, "along b": 2.01}, "birefringence_at_long_wavelengths": 0.011, "birefringence_at_589_nm": 0.061, "abbe_number": null, "onset_of_direct_absorption_at_1_per_μm_eV": 2.67, "onset_above_band_gap_eV": 0.03, "onset_of_direct_absorption_at_10_per_μm_eV": 2.82, "direct_absorption_at_589_nm_per_μm": 0, "efficiency_of_an_ideal_solar_cell_0.5_μm_thick_by_direct_absorption_percent": 9.2}, "structure": {"cell": {"a": 9.1, "b": 5.231, "c": 9.097, "beta": 109.26}, "sites": [["Cs", "2m", 0.2268, 0, 0.7332], ["Cs", "2n", 0.2331, 0.5, 0.2549], ["Ag", "1a", 0, 0, 0], ["I", "1e", 0.5, 0.5, 0], ["I", "1g", 0.5, 0, 0.5], ["Cl", "1f", 0, 0.5, 0.5]], "relaxed_in": "r²SCAN+rVV10", "starting_structure": "a calculated one from the Alexandria database"}, "ground_state": {"method": "r²SCAN+rVV10", "program": "dft", "energy_above_hull_meV_per_atom": 104, "magnetic_order": "none"}, "notes_on_the_results": {"notes": ["Every transition is moved up by 0.27 eV, which makes the least direct gap 2.66 eV, as in HSE06. The band gap in HSE06 is 2.64 eV, and without phonons nothing is absorbed between the two.", "The transition across r²SCAN+rVV10's least direct gap, at the zone-boundary point k = (0, 0.5, 0.5), is allowed: its Kane energy 2|p|²/m is 1.45 eV, as a mean over polarisations.", "Some polarisation reaches 1 per μm at 2.66 eV, and at 2.95 eV all of them do, a spread of 0.28 eV. The first polarisation lies along b and the last at 33° from c, 90° apart.", "Up to 10 eV, the mean ε₂, smoothed by 0.1 eV, has peaks of 4.2 at 3.4 eV, 2.6 at 6.2 eV, 2.5 at 7.2 eV and 3.2 at 8.6 eV.", "The mean index rises by 0.2207 from 656 to 486 nm, for an Abbe number of 4.4, which doesn't count, since the crystal absorbs at or near those wavelengths.", "Sunlight (AM1.5G) offers 4.6 mA/cm² above the band gap of 2.64 eV, of which a film 500 nm thick on a mirror, with no reflection at its front, absorbs 4.3. With only the radiative loss of a perfect absorber with that gap, a film's efficiency would be 9.2%."]}, "run_times": {"this_property": ["HSE06 single point with band energies (8 atoms, 45 k-points, bands at 9 k-points): 22 s on 32 vCPUs (Intel Xeon).", "r²SCAN+rVV10 single point with independent-particle optics (8 atoms, 48 k-points, 115 bands, k·p interpolation between the k-points): 66 s on 4 vCPUs (Intel Xeon).", "r²SCAN+rVV10 single point with independent-particle optics (8 atoms, 48 k-points, 1 k-point for the optics, 21 empty bands): 35 s on 4 vCPUs (Intel Xeon).", "Together these used 18 vCPU-minutes."]}}